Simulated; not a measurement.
{"formula": "SrCuSF", "space_group": "P4/nmm", "property": "point defect", "of": {"defect": "Cl on S's site"}, "method": {"name": "DD-RSH-CAM supercell at one k-point, with the atoms held where r²SCAN left them after a search in PBEsol, and corrected for its size", "program": "VASP 6.6.1, with our DFT code for the band gap and the permittivities, and pydefect 0.10.1 for the correction", "known_error": "Seventeen donors' levels were 0.19 eV from measured ones on average, but the six deeper than 0.1 eV were 0.4 off and the worst 1.7."}, "notes": ["Charges from +1 to −1 were calculated, in a supercell of 64 atoms whose images lie 11.1 Å apart. There, at one mean-value k-point, away from Γ, VASP relaxed ten defect structures with PBEsol, and then, with r²SCAN, the best at each charge that the defect held. A relaxation stops, often at its first step in the second functional, once it is predicted to gain under 4 meV more in the first or 8 meV in the second, and that gain is counted. One that runs out of steps may have up to 50 meV left. The size correction (after Kumagai and Oba) uses a static permittivity of 10.9 to 13.3 by axis.", "Only the nearest neighbours are listed, so longer bonds may be left out.", "The remaining notes are on the crystal's structure and ground state.", "r²SCAN puts Cu's and Ag's filled d levels too high, so such a compound's gap is typically 0.6 to 1.1 eV too narrow, and can close."], "values": {"host_band_gap_eV": 3.93, "stable_charges": [1, -1], "transition_levels": [{"charges": "+1/-1", "above_valence_band_eV": 2.94, "below_conduction_band_eV": 0.99}]}, "structure": {"origin_choice": 2, "cell": {"a": 3.935, "c": 8.664}, "sites": [["Sr", "2c", 0.25, 0.25, 0.3308], ["Cu", "2a", 0.75, 0.25, 0], ["S", "2c", 0.25, 0.25, 0.8396], ["F", "2b", 0.75, 0.25, 0.5]], "relaxed_in": "r²SCAN", "starting_structure": "a calculated one from the Materials Project"}, "ground_state": {"method": "r²SCAN", "program": "our DFT code", "energy_above_hull_meV_per_atom": 0, "magnetic_order": "none"}, "notes_on_the_results": {"notes": ["VASP then ran DD-RSH-CAM on three of the defect's structures and on the perfect cell, with the atoms held. Those are the states that were stable in r²SCAN or might become so, and the hybrid hasn't tested any other charge. The valence-band top is the perfect cell's highest level, moved by r²SCAN's step from its k-point to the true top, and the gap of 3.9 eV is DD-RSH-CAM's by our DFT code. DD-RSH-CAM's share of exact exchange falls from 100% at short range to 20% at long range, which is the inverse of the crystal's electronic permittivity, and is half way between at 0.4 Å. In our tests DD-RSH-CAM gives Cu₂O its measured gap, but makes those of CuCl, CuBr and CuI 0.5 to 0.8 eV too wide.", "As the Fermi level rises through the gap, the defect's charge goes from +1 to −1. (+1/−1) lies 2.94 eV above the valence-band top and 0.99 eV below the conduction-band bottom. It takes more than one electron at once (negative U), and there the charge 0 lies 0.18 eV higher.", "Counting from the valence-band top, the study from r²SCAN's energies, in HSE06's gap of 2.9 eV, has (+1/−1) at 2.23 eV. That puts (+1/−1) 0.64 eV below HSE06's conduction-band bottom.", "At a charge of +1, it has 4 Cu at 2.96 Å, 4 Sr at 3.10 Å and 4 F at 3.35 Å, where S had 4 Cu at 2.41 Å, 4 Sr at 3.15 Å and 4 F at 3.54 Å. At a charge of −1, it has 5 Sr at 2.83 to 3.25 Å, 4 F at 2.84 Å and 4 Cu at 3.13 to 3.19 Å, where S had 4 Cu at 2.41 Å and 4 Sr at 3.15 Å, and lies 1.1 Å off the site."]}, "run_times": {"this_property": ["Our DFT code, r²SCAN DFPT permittivity and Born charges with their ground state (8 atoms, 100 k-points, further k-points of its own for the field's response): 38 s on 4 vCPUs (AMD EPYC).", "Our DFT code, RPA@r²SCAN dielectric matrix at one q-point with its ground state (8 atoms, 4 k-points, 1,204 empty bands, 150 eV screening cutoff): 20 s on 16 vCPUs (AMD EPYC).", "Our DFT code, DD-RSH-CAM single point (8 atoms, 64 k-points): 21 s on 16 vCPUs (AMD EPYC).", "Our DFT code, r²SCAN single point (8 atoms, 64 k-points): 7 s on 4 vCPUs (AMD EPYC).", "Our DFT code, HSE06 single point (8 atoms, 64 k-points): 14 s on 16 vCPUs (AMD EPYC).", "Our DFT code, r²SCAN single point with band energies (8 atoms, 128 k-points, bands at 4 k-points): 9 s on 4 vCPUs (AMD EPYC).", "Our DFT code, r²SCAN DFPT Γ-point phonons, permittivity and Born charges with their ground state (8 atoms, 100 k-points, further k-points of its own for the field's response): 30 s on 16 vCPUs (AMD EPYC).", "pydefect, finite-size charge corrections, 11 runs: 2 to 3 s each on 4 vCPUs, summing to 24 s.", "Its runs, timed or not, include those on the perfect crystal, and the semilocal search for the defect's structures."]}}